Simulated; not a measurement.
{"formula": "U3Pd20Si6", "space_group": "Fm-3m", "property": "magnetic ground state among collinear orders", "method": {"name": "r²SCAN", "program": "dft", "known_error": "On compounds of Ce, Yb and the actinides in our tests, it told rightly whether a magnet has a net moment or is an antiferromagnet in 29 of 41, and gave moments to 30 of 43 that have no magnetic order. Its competing phases and elements may have used any of our builds. Put on one zero, their energies agreed within 0.13 meV per atom in nine of ten, but about one magnetic run in fifty ended in another state."}, "notes": ["The moments are spins alone, and a site's is that within a sphere whose radius is about 0.4 of its atom's shortest bond.", "A label such as U1 counts that element's sites, in the structure's order.", "A partly filled 5f shell has several states in r²SCAN, and a calculation can end in one that is up to 0.1 eV per atom above the lowest, with another gap and another ranking of the magnetic orders. In our tests, r²SCAN's volumes for metals with moments on uranium ran from 4% too small to 7% too large.", "The moments on uranium are the spins alone, without the orbital moment, which opposes the spin and is usually as large or larger. The real moments on uranium, and their order, may be quite different, and in many such metals they vanish.", "The fillings of the 5f orbitals in these states weren't compared, so some of the difference between them may not be a coupling of the spins.", "Spin–orbit coupling, which is left out, splits the 5f bands of uranium, and DFT can miss strong correlation in them, so the real states at the Fermi level may be quite different.", "r²SCAN can give a metal moments that are too large, or that the real one lacks, and can choose the wrong order."], "caution": "Some of these results are doubtful; see the notes after them.", "values": {"magnetic_order": "antiferromagnetic", "kind_of_order_is_decided_in_this_method": true, "net_moment_μB_per_formula_unit": 0.0, "site_moments_μB": {"U1": [2.05, -2.05], "U2": [2.34, -2.34]}, "list_of_orders_from_another_structure_or_filling": [{"order": "the ground state's order (spins opposed in half of the U1–U2 pairs at 5.31 Å and 1/3 of the U2–U2 pairs at 6.13 Å)", "energy_meV_per_magnetic_atom": -234}, {"order": "spins opposed in half of the U1–U2 pairs at 5.31 Å and 2/3 of the U2–U2 pairs at 6.13 Å", "energy_meV_per_magnetic_atom": -231}, {"order": "spins opposed in 1/4 of the U1–U2 pairs at 5.31 Å and half of the U2–U2 pairs at 6.13 Å", "energy_meV_per_magnetic_atom": -162}, {"order": "parallel spins", "energy_meV_per_magnetic_atom": 0}, {"order": "spins opposed in all of the U1–U2 pairs at 5.31 Å and none of the U2–U2 pairs at 6.13 Å", "energy_meV_per_magnetic_atom": 7.3}]}, "structure": {"cell": {"a": 12.28}, "sites": [["U", "4a", 0, 0, 0], ["U", "8c", 0.25, 0.25, 0.25], ["Pd", "32f", 0.3843, 0.3843, 0.3843], ["Pd", "48h", 0, 0.173, 0.173], ["Si", "24e", 0.2674, 0, 0]], "relaxed_in": "r²SCAN", "starting_structure": "a measured one from the Crystallography Open Database"}, "measured": ["The measured ordered moment of its U atoms is 1.83 μB, on the 8c site, which has the larger moment, at 6 K, by neutron diffraction, on a single crystal (Koike et al., Physical Review Letters, 2002). In U the orbital moment opposes the spin and is often the larger, so the measured moment can't be compared with a calculated spin, and any nearness of the two is chance. The order that was measured isn't listed here, so this moment says nothing for or against the calculated order.", "An ordered moment that is measured by neutrons includes the orbital part, and in an antiferromagnet is lowered by zero-point fluctuations of the spins, while a calculated one is the spin within a sphere."], "ground_state": {"method": "r²SCAN", "program": "dft", "energy_above_hull_meV_per_atom": 0}, "notes_on_the_results": {"notes": ["By their coarse meshes of k-points, the list's energies can be several meV off.", "Spins are opposed in half of the U1–U2 pairs at 5.32 Å and in 1/3 of the U2–U2 pairs at 6.14 Å. The spins form (100) layers 3.1 Å apart, two up and two down.", "This is the lowest state found from eight collinear starts. The list's distances and energies, per U, are from rougher runs with fewer k-points, on the structure to which parallel spins first relaxed. With the two compared states relaxed and with the full k-points, this state lies 31 meV per U below parallel spins. The list leaves out further states, from −155 up.", "Parallel spins gain 193 meV per U by a distortion that changes the crystal's symmetry, to which an opposed order led, and the comparison allows for that. Much of that gain may come from another filling of the f orbitals, and not from the atoms' moves.", "In its magnetic order, a distortion shifts atoms by up to 0.02 Å, which is averaged out in the structure that is given.", "The list is from before parallel spins gained 193 meV per U, so its differences hold much of that gain, and aren't couplings of the spins.", "A further run with spin–orbit coupling didn't finish."]}}